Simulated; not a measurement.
{"formula": "Na3NpV2S6", "space_group": "C2/m", "property": "Bader charges", "method": {"name": "r²SCAN, with Bader's analysis of the density", "program": "our DFT code", "known_error": "In our tests on over 100 crystals, our DFT code's and VASP's mean charges of an element differed by 0.01 e in the median, and by about 0.3 e at most, in perchlorates, where our DFT code's match a calculation with all the electrons."}, "notes": ["A Bader charge is not an oxidation state: in a salt it's usually smaller, and in an alloy it also counts how the atoms share the space.", "Our own script averages the atoms' charges, and gives any maximum of the density on a bond between two like atoms of a non-metal or metalloid to those atoms.", "The values leave out spin–orbit coupling.", "The remaining notes are on the crystal's structure and ground state.", "A partly filled 5f shell has several states in r²SCAN, and a calculation can end in one that is up to 0.1 eV per atom above the lowest, with another gap and another ranking of the magnetic orders.", "The ground state's moments on neptunium are the spins alone, without the orbital moments that spin–orbit coupling brings. The real moments on neptunium, and their order, may be quite different, or they may vanish.", "r²SCAN puts the filled 5f levels of neptunium too high and the empty ones too low, so the real gap may be much wider than r²SCAN's.", "r²SCAN can choose the wrong magnetic order, or give one to a crystal that really has none."], "caution": "The crystal's structure or ground state is in some doubt; see the notes after the results.", "values": {"mean_charges_e": {"Na": 0.86, "Np": 1.97, "V": 1.47, "S": -1.25}, "mean_basin_volumes_Å3": {"Na": 9.0, "Np": 18.7, "V": 10.7, "S": 28.4}}, "structure": {"cell": {"a": 6.403, "b": 11.21, "c": 6.959, "beta": 108.06}, "sites": [["Na", "2a", 0, 0, 0], ["Na", "4g", 0, 0.3372, 0], ["Np", "2d", 0, 0.5, 0.5], ["V", "4h", 0, 0.1716, 0.5], ["S", "4i", 0.2161, 0, 0.7119], ["S", "8j", 0.2502, 0.3237, 0.7165]], "relaxed_in": "r²SCAN", "starting_structure": "a calculated one from the Alexandria database"}, "ground_state": {"method": "r²SCAN", "program": "our DFT code", "energy_above_hull_meV_per_atom": 0, "magnetic_order": "ferromagnetic"}, "notes_on_the_results": {"notes": ["The remaining notes are on the crystal's structure and ground state.", "A distortion to a lower symmetry shifts atoms by up to 0.10 Å, which is averaged out in the structure that is given."]}, "run_times": {"this_property": ["Our DFT code, r²SCAN single point with Bader charges (48 atoms, 128 k-points, spin-polarised): 16 min on 16 vCPUs (Intel Xeon)."]}}